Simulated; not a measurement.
{"film": "amorphous GeS₂", "gas": "Ar", "method": "Plane-wave PAW DFT in VASP 6.6.1, at Γ, in fixed periodic cells with one neutral molecule or atom of the gas. The learned potential PET-MAD-S 1.6, with D3, proposed the sites and paths, and chose the optimiser's steps. Any structure here was then relaxed on r²SCAN+rVV10's own forces, with a cutoff of 400 eV and VASP's standard PAW datasets for most non-metals. Those settings also gave the vibrations, and leave multiple bonds such as N₂'s about 1% too long. Energies are single points at those structures, with more accurate datasets and a cutoff of 600 eV, in r²SCAN+rVV10, rev-vdW-DF2, PBE0-D3(BJ) and r²SCAN. The last lacks long-range dispersion, and any of them may prefer another site or path than the first's. Spin is assumed to be absent. Energies have no zero-point or thermal term, unless they say so.", "cells": "The film is modelled by 6 periodic cells, with no surface, which were chosen from 10 for a low energy and a wide gap. First a learned NEP potential quenched them from the melt at a median of about 0.5 K/ps under 0.3 GPa, and the learned PET-MAD-S 1.6 annealed those. r²SCAN, in an earlier build of our DFT code, then aged each by keeping whichever of over 100 local disturbances lowered it, and r²SCAN+rVV10 relaxed it to zero stress. This case tried 5 of them, with their atoms relaxed again in VASP.", "check_against_measurements": "This case has no verdict of its own. r²SCAN+rVV10's medians, with zero-point energy, were compared with measurements by marks that were set beforehand. Plain, melt-quenched amorphous SiO₂ passes, against silica glass. For He, Ne, H₂, O₂, Ar and N₂ the barriers to diffusion are off by 0.11 eV (14%) on average, and the permeabilities, at 200 to 1,000 °C, by a factor of 5. With Kr too, the permeabilities' activation energies are off by 0.16 eV (19%). Ar's barriers are too high, and O₂'s and N₂'s too low. SiO₂ of ordinary density that was built by bond switching is too open: its permeabilities are about 30 times too high, and their activation energies just miss their mark of 25%. A looser set of four barriers to diffusion, whose real films may differ from these cells, is off by 44%, and misses its mark of 35%. He's in amorphous ZrSiO₄ is within 1%, and water's is too low by under 10% in SiO₂ and by about a quarter in porous SiCOH, but H₂'s in hydrogenated carbon is six times too high. Against membranes that probably have pores or defects, with no mark, the activation energies of He and H₂ in SiC:H are six to eight times too high, and in the most methylated SiCOH, He's is about 20% too high and CO₂'s a third of the measured one. So a deposited film may pass a gas far more easily than these cells do.", "known_errors": "These are of the barrier to permeation in r²SCAN+rVV10, with percentages of the values' mean size. A case's cells scatter by 0.42 eV (37%) on average, as a standard deviation, so a median of five is itself rough. In cells of 22 films, nearly all of light elements, eight k-points or single points in a second code (our DFT code) each moved it by under 0.01 eV (under 1%) on average. Relaxing at the final settings moved it by 0.02 eV (1%), mostly through one cell that fell by a fifth. In the learned potential, eight copies of the cell with one molecule lowered it by 0.04 eV (3%) on average, and by up to 0.12 eV, in the 20 that converged. A harder search from another seed gave the same value, to 0.03 eV, in 24 of 28 cells, a lower one in two, a higher one in one, and no path in one. ", "film_alone": {"atoms_in_a_cell": {"Ge": 34, "S": 68}, "density_g_per_cm3": 2.72, "median_gap_at_Γ_eV": {"r²SCAN+rVV10": 1.5, "rev-vdW-DF2": 1.31, "PBE0-D3(BJ)": 2.79, "r²SCAN": 1.51}}, "definitions": "A cell's path is the lowest that was found on which the gas can go on without end, in any one direction, through the periodic film. A window is a narrow place between two voids, and a top is a maximum of the energy along a path. The barrier to permeation is the highest top's energy minus the free gas's, and is negative where the whole path lies below that. The barrier to diffusion is that top's energy minus the cell's lowest site's, for a gas that has come to equilibrium among the sites. The gas has to stay whole, with no new covalent bond, though it may bind to a metal's ion, and H₂O, NH₃, HF and H₂ to any cation. Nothing here includes pinholes, cracks, grain boundaries, pores wider than a cell or transport after a reaction, any of which can carry far more in a real film. The potential searched the windows, dropping any hop in which the gas reacts, and it alone shows that a path joins up. DFT converged those of its tops that could be the highest, and their rivals, and then relaxed to both sides of the highest. A ring is a loop of the film's bonds at that top. The gas is followed in straight lines from the top to the minima on both sides, and may cross the smallest ring well before or after the top, which counts only if that ring is still whole. A larger ring is also named if one was found around the gas at the top. A top's lowest vibration is taken for the one along the path, and is left out. The gas's vibrations are harmonic, with the film held. One whose force constant is negative or under 0.05 eV/Å² is listed as soft, and is raised to that wherever it's used. The film's strain energy is that of its atoms as they stand, with the gas taken away, minus the relaxed film's. Two of the film's atoms count as bonded up to 0.33 Å beyond their covalent radii's sum, but not a metal to a metal, Si or Ge, nor two cations that only share an edge. A bond is listed as broken or made only if their distance also changes by more than 0.5 Å.", "cells_with_a_value": 5, "doubts": ["Some of these results are doubtful; see the notes after them."], "median_barrier_to_permeation_eV": {"r²SCAN+rVV10": 0.56, "rev-vdW-DF2": 0.59, "PBE0-D3(BJ)": 0.48, "r²SCAN": 0.78}, "methods_with_dispersion_agree_on_that": {"on_the_sign": true, "spread_eV": 0.11, "as_a_percent_of_r²SCAN+rVV10's": 20}, "median_barrier_to_diffusion_eV": {"r²SCAN+rVV10": 0.78, "rev-vdW-DF2": 0.76, "PBE0-D3(BJ)": 0.71, "r²SCAN": 0.82}, "r²SCAN+rVV10's_medians_with_the_gas's_zero-point_energy_eV": {"permeation": 0.58, "diffusion": 0.79}, "rough_permeability": {"about": "By transition-state theory at each cell's highest top alone: (kT/h) × (q_top/q_gas) × exp(−E/kT) × L²/(3V) ÷ RT. E is the barrier to permeation with no zero-point energy, L the path's repeat and V the cell's volume. q_top is the partition function of the gas's vibrations there, less the lowest, and q_gas the free ideal gas's in a unit volume, both from the bottoms of their wells. Every method takes r²SCAN+rVV10's vibrations. For a dilute gas, the flux through a film is this times the difference in pressure, divided by the thickness. It leaves out other paths and tops, tunnelling, the film's own motion and any change in the film on heating. It's therefore uncertain by a power of ten at best, and by many where the barrier is high, the film is cold or the cells differ.", "median_log10_of_mol_per_m_s_Pa": {"25 °C": {"r²SCAN+rVV10": -23.6, "rev-vdW-DF2": -24.2, "PBE0-D3(BJ)": -22.3, "r²SCAN": -27.3}, "200 °C": {"r²SCAN+rVV10": -20.0, "rev-vdW-DF2": -20.3, "PBE0-D3(BJ)": -19.2, "r²SCAN": -22.3}, "400 °C": {"r²SCAN+rVV10": -18.1, "rev-vdW-DF2": -18.4, "PBE0-D3(BJ)": -17.6, "r²SCAN": -19.7}}, "r²SCAN+rVV10's_in_each_cell": {"25 °C": [-26.2, -24.6, -23.6, -19.4, -23.4], "200 °C": [-21.7, -20.6, -20.0, -17.2, -19.9], "400 °C": [-19.4, -18.5, -18.1, -16.1, -18.1]}}, "by_cell": {"cell 1": {"search": "The potential tried 74 windows and relaxed 32 hops among 23 sites, in 18,791 force calls. The path repeats after 14.2 Å. DFT was run at 4 of its 5 tops, and at 4 of rival paths.", "highest_top": {"energy_above_the_free_gas_eV": {"r²SCAN+rVV10": 0.7, "rev-vdW-DF2": 0.72, "PBE0-D3(BJ)": 0.67, "r²SCAN": 0.92}, "r²SCAN+rVV10": {"it_is": "the highest of a few structures that were relaxed across the path, as no saddle converged near the proposed one", "zero-point_energy_above_the_free_gas's_eV": 0.02, "gas's_wavenumbers_per_cm": [130, 170], "nearest_contacts_Å": "Ar···S 3.02, Ar···S 3.09, Ar···S 3.10, Ar···S 3.12, Ar···S 3.30, Ar···S 3.35", "gas's_Bader_charge": -0.03, "from_its_centre_to_the_untouched_film's_nearest_atom_Å": 2.48, "film's_largest_move_Å": "S 0.65", "film's_strain_energy_eV": 0.37, "film's_bonds_changed": "none", "film's_atoms_within_4_Å_of_that_centre": "S -2.74 0.67 1.10; S 2.45 0.49 1.82; S 2.48 0.07 -1.87; S -2.02 -1.83 -1.52; S 0.52 3.18 0.69; S -0.40 -1.66 2.88; Ge 3.54 -0.34 0.05; Ge -3.62 -0.96 -0.23"}}, "barrier_to_diffusion_eV": {"r²SCAN+rVV10": 0.88, "rev-vdW-DF2": 0.87, "PBE0-D3(BJ)": 0.8, "r²SCAN": 0.9}, "the_step_across_that_top_in_r²SCAN+rVV10": {"gas's_move_Å": 5.9, "film's_largest_move_Å": 0.7, "smallest_ring_found_that_the_gas_passes_through": "Ge₉S₉", "top_above_the_minima_on_its_two_sides,_at_the_relaxations'_settings_eV": [0.16, 0.66]}}, "cell 2": {"search": "The potential tried 71 windows and relaxed 25 hops among 27 sites, in 12,962 force calls. The path repeats after 13.5 Å. DFT was run at 3 of its 6 tops, and at 1 of rival paths. It found a dip beside the highest, and so searched on beyond that.", "highest_top": {"energy_above_the_free_gas_eV": {"r²SCAN+rVV10": 0.62, "rev-vdW-DF2": 0.59, "PBE0-D3(BJ)": 0.66, "r²SCAN": 0.82}, "r²SCAN+rVV10": {"it_is": "a structure that was relaxed across the path, where the energy was still rising", "zero-point_energy_above_the_free_gas's_eV": 0.01, "gas's_wavenumbers_per_cm": [70, 160], "nearest_contacts_Å": "Ar···S 3.11, Ar···S 3.15, Ar···S 3.27, Ar···S 3.30, Ar···S 3.41, Ar···S 3.46", "gas's_Bader_charge": -0.03, "from_its_centre_to_the_untouched_film's_nearest_atom_Å": 2.34, "film's_largest_move_Å": "S 0.80", "film's_strain_energy_eV": 0.52, "film's_bonds_changed": "none", "film's_atoms_within_4_Å_of_that_centre": "S -0.31 1.88 2.46; S -0.08 -2.33 -2.12; S 2.24 -2.34 0.44; S -0.34 1.12 -3.08; S 2.65 2.13 0.09; S -3.07 -0.08 1.58; Ge -1.37 -0.84 -3.23"}}, "barrier_to_diffusion_eV": {"r²SCAN+rVV10": 0.81, "rev-vdW-DF2": 0.76, "PBE0-D3(BJ)": 0.84, "r²SCAN": 0.82}}, "cell 3": {"search": "The potential tried 74 windows and relaxed 31 hops among 21 sites, in 19,139 force calls. The path repeats after 13.8 Å. DFT was run at 2 of its 3 tops, and at 12 of rival paths.", "highest_top": {"energy_above_the_free_gas_eV": {"r²SCAN+rVV10": 0.56, "rev-vdW-DF2": 0.6, "PBE0-D3(BJ)": 0.41, "r²SCAN": 0.78}, "r²SCAN+rVV10": {"it_is": "the highest of a few structures that were relaxed across the path, as no saddle converged near the proposed one", "zero-point_energy_above_the_free_gas's_eV": 0.01, "gas's_wavenumbers_per_cm": [80, 150], "nearest_contacts_Å": "Ar···S 3.23, Ar···S 3.23, Ar···S 3.27, Ar···Ge 3.40, Ar···S 3.42, Ar···S 3.64", "gas's_Bader_charge": -0.03, "from_its_centre_to_the_untouched_film's_nearest_atom_Å": 2.17, "film's_largest_move_Å": "S 1.41", "film's_strain_energy_eV": 0.51, "film's_bonds_changed": "none", "film's_atoms_within_4_Å_of_that_centre": "S 0.52 -0.92 3.05; S 2.27 -0.09 -2.30; S -1.39 0.75 -2.86; Ge -1.40 0.27 3.09; S -1.41 2.27 2.13; S -2.93 -0.90 1.96; Ge 0.68 0.64 -3.65"}}, "barrier_to_diffusion_eV": {"r²SCAN+rVV10": 0.65, "rev-vdW-DF2": 0.65, "PBE0-D3(BJ)": 0.52, "r²SCAN": 0.67}, "the_step_across_that_top_in_r²SCAN+rVV10": {"gas's_move_Å": 6.2, "film's_largest_move_Å": 0.5, "smallest_ring_found_that_the_gas_passes_through": "Ge₁₄S₁₄", "top_above_the_minima_on_its_two_sides,_at_the_relaxations'_settings_eV": [0.52, 0.65]}}, "cell 4": {"search": "The potential tried 72 windows and relaxed 23 hops among 22 sites, in 10,733 force calls. The path repeats after 20.7 Å. DFT was run at 6 of its 6 tops, and at 2 of rival paths.", "highest_top": {"energy_above_the_free_gas_eV": {"r²SCAN+rVV10": 0.33, "rev-vdW-DF2": 0.32, "PBE0-D3(BJ)": 0.31, "r²SCAN": 0.54}, "r²SCAN+rVV10": {"it_is": "the highest of a few structures that were relaxed across the path, as no saddle converged near the proposed one", "zero-point_energy_above_the_free_gas's_eV": 0.01, "gas's_wavenumbers_per_cm": [100, 140], "nearest_contacts_Å": "Ar···S 3.12, Ar···S 3.20, Ar···S 3.29, Ar···S 3.49, Ar···Ge 3.62, Ar···Ge 3.71", "gas's_Bader_charge": -0.03, "from_its_centre_to_the_untouched_film's_nearest_atom_Å": 2.43, "film's_largest_move_Å": "S 0.70", "film's_strain_energy_eV": 0.27, "film's_bonds_changed": "none", "film's_atoms_within_4_Å_of_that_centre": "S -1.08 -0.51 2.89; S -2.23 -0.03 -2.30; S 2.56 1.66 -1.22; S 1.32 -1.42 -2.90; Ge 3.50 0.78 0.52; Ge -0.47 -0.29 -3.67; S 3.40 -1.43 0.54"}}, "barrier_to_diffusion_eV": {"r²SCAN+rVV10": 0.58, "rev-vdW-DF2": 0.57, "PBE0-D3(BJ)": 0.55, "r²SCAN": 0.63}, "the_step_across_that_top_in_r²SCAN+rVV10": {"gas's_move_Å": 5.0, "film's_largest_move_Å": 0.5, "smallest_ring_found_that_the_gas_passes_through": "Ge₉S₉", "top_above_the_minima_on_its_two_sides,_at_the_relaxations'_settings_eV": [0.58, 0.12]}}, "cell 5": {"search": "The potential tried 72 windows and relaxed 21 hops among 21 sites, in 13,336 force calls. The path repeats after 13.7 Å. DFT was run at 2 of its 6 tops, and at 3 of rival paths.", "highest_top": {"energy_above_the_free_gas_eV": {"r²SCAN+rVV10": 0.54, "rev-vdW-DF2": 0.59, "PBE0-D3(BJ)": 0.48, "r²SCAN": 0.76}, "r²SCAN+rVV10": {"it_is": "the highest of a few structures that were relaxed across the path, as no saddle converged near the proposed one", "zero-point_energy_above_the_free_gas's_eV": 0.02, "gas's_wavenumbers_per_cm": [110, 150], "nearest_contacts_Å": "Ar···S 3.02, Ar···S 3.09, Ar···S 3.21, Ar···S 3.40, Ar···S 3.69, Ar···Ge 3.70", "gas's_Bader_charge": -0.03, "from_its_centre_to_the_untouched_film's_nearest_atom_Å": 2.53, "film's_largest_move_Å": "S 1.37", "film's_strain_energy_eV": 0.37, "film's_bonds_changed": "none", "film's_atoms_within_4_Å_of_that_centre": "S 1.54 2.23 -1.34; S -2.82 0.36 1.22; S 0.84 -2.51 1.81; S 0.26 -2.91 -1.74; S 3.48 -1.12 -0.53; Ge 3.43 1.12 -0.82; Ge -0.25 -3.70 0.28"}}, "barrier_to_diffusion_eV": {"r²SCAN+rVV10": 0.78, "rev-vdW-DF2": 0.85, "PBE0-D3(BJ)": 0.71, "r²SCAN": 0.84}, "the_step_across_that_top_in_r²SCAN+rVV10": {"gas's_move_Å": 4.4, "film's_largest_move_Å": 1.0, "smallest_ring_found_that_the_gas_passes_through": "Ge₁₃S₁₃", "top_above_the_minima_on_its_two_sides,_at_the_relaxations'_settings_eV": [0.35, 0.22]}}}, "notes_on_the_results": {"doubts": ["The relaxations from the two sides of cell 2's highest top ended in about the same place, so DFT hasn't shown what it joins.", "At cell 2's highest top, no saddle was accepted, and the energy was still rising along the proposed direction, so that value could be too low or too high.", "In r²SCAN+rVV10 the gas stops in a dip beside cell 2's highest top, and the top beyond that dip wasn't found, so the value is only a lower bound for that path."]}, "run_times": ["r²SCAN+rVV10 relaxation and vibrations of the free gas, in VASP (1 atoms): 98 s on 16 vCPUs (Intel Xeon).", "single points in r²SCAN+rVV10, then rev-vdW-DF2, then r²SCAN, then PBE0-D3(BJ), in VASP, 16 runs (1 to 103 atoms): 177 to 8,133 s each on 16 vCPUs (AMD EPYC, Intel Xeon).", "r²SCAN+rVV10 relaxation of the film alone, in VASP, 11 runs (102 atoms): 590 to 2,226 s each on 16 vCPUs (AMD EPYC, Intel Xeon).", "the search for sites and paths with the learned potential PET-MAD-S 1.6, 5 runs (103 atoms): 1,492 to 2,549 s each on 16 vCPUs (AMD EPYC).", "r²SCAN+rVV10 relaxation of the gas at a site, in VASP, 19 runs (103 atoms): 409 to 1,591 s each on 16 vCPUs (AMD EPYC, Intel Xeon).", "r²SCAN+rVV10 search for the saddle at a top, in VASP, 40 runs (103 atoms): 1,091 to 8,296 s each on 16 vCPUs (AMD EPYC, Intel Xeon).", "r²SCAN+rVV10 relaxations from both sides of the highest top, in VASP, 5 runs (103 atoms): 2,766 to 5,077 s each on 16 vCPUs (AMD EPYC).", "single points in r²SCAN+rVV10, in VASP, 10 runs (102 atoms): 548 to 986 s each on 16 vCPUs (AMD EPYC, Intel Xeon).", "r²SCAN+rVV10 vibrations of the gas in the held film, in VASP, 10 runs (103 atoms): 1,340 to 2,073 s each on 16 vCPUs (AMD EPYC, Intel Xeon)."]}